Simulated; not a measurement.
{"formula": "AgSnO(PO4)", "space_group": "C2/c", "property": "self-trapping of a carrier as a small polaron", "of": {"carrier": "electron"}, "method": {"name": "r²SCAN supercell at one k-point, searched from several distortions in PBEsol, with the carrier's self-interaction avoided by taking its energy from an orbital of the distorted, neutral cell and its forces from a run with a twentieth of it, and corrected for the cell's size", "program": "VASP 6.6.1, with our DFT code for the permittivities, and pydefect 0.10.1 for the correction", "known_error": "In 34 cases in oxides and halides, of which only three were free holes, it agreed with measurement on whether a carrier traps itself."}, "notes": ["A starting distortion around a single atom was calculated for Sn, and for no other element.", "Only a few of the crystal's bonds and sites were distorted, so a trap elsewhere isn't ruled out.", "The values leave out spin–orbit coupling.", "The remaining notes are on the crystal's structure and ground state.", "r²SCAN puts Cu's and Ag's filled d levels too high, so such a compound's gap is typically 0.8 to 1.5 eV too narrow, and can close."], "values": {"trapping_energy_eV": 0.0}, "structure": {"cell": {"a": 6.944, "b": 8.795, "c": 7.253, "beta": 116.1}, "sites": [["Ag", "4e", 0, 0.3363, 0.25], ["Sn", "4a", 0, 0, 0], ["P", "4e", 0, 0.6818, 0.25], ["O", "4e", 0, 0.0827, 0.25], ["O", "8f", 0.0905, 0.2173, 0.6317], ["O", "8f", 0.1779, 0.4233, 0.9006]], "relaxed_in": "r²SCAN", "starting_structure": "a calculated one from the Alexandria database"}, "ground_state": {"method": "r²SCAN", "program": "our DFT code", "energy_above_hull_meV_per_atom": 30, "magnetic_order": "none"}, "notes_on_the_results": {"notes": ["The supercell has 80 atoms, and its images lie 10.3 Å apart. In that cell, at one mean-value k-point, away from Γ, VASP relaxed two starting distortions with PBEsol, and then with r²SCAN the lowest that stayed localised and the likeliest that didn't. In r²SCAN, at that k-point, the undistorted cell's lowest empty orbital is 43% on O, 40% on Sn and 12% on Ag, counting only what lies within spheres about the atoms, which would miss much of it if it is s-like.", "No self-trapped electron was found. Held on a single Sn (one with 6 O neighbours), it costs 0.35 eV more than a free electron at the conduction-band bottom, and is on the verge of spreading out. So the trapping energy is given as 0. A large polaron, wider than the cell, isn't ruled out."]}, "run_times": {"this_property": ["Our DFT code, r²SCAN single point (16 atoms, 48 k-points): 16 s on 4 vCPUs (Intel Xeon).", "Our DFT code, r²SCAN DFPT Γ-point phonons, permittivity and Born charges with their ground state (16 atoms, 84 k-points, further k-points of its own for the field's response): 1.9 min on 16 vCPUs (Intel Xeon).", "pydefect, finite-size charge corrections, 3 runs: 2 to 5 s each on 4 vCPUs, summing to 10 s."]}}